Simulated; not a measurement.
{"formula": "NaV2O5", "space_group": "Pmmn", "property": "the electronic permittivity and Born charges in a chosen functional, on the same structure", "method": {"name": "the electrons' response, starting from the crystal as relaxed in r²SCAN+U (U = 1 eV on V)", "program": "our DFT code", "settings": {"functional": "pbesol"}, "run_in": "PBEsol", "as_run": ["Our DFT code calculated the response to a field by perturbation theory in PBEsol, on the structure from r²SCAN+U, in its magnetic order and averaged over that order's domains."], "by_quantity": ["birefringence: PBEsol, on the structure from r²SCAN+U, of the electrons alone, at long wavelengths; in size", "electronic permittivity: PBEsol, on the structure from r²SCAN+U", "refractive index: PBEsol, on the structure from r²SCAN+U, of the electrons alone, at long wavelengths"], "in_general": "Perturbation theory in the chosen functional, with no U, gives the electrons' response to a uniform field, with local fields and exchange and correlation. The structure and magnetic order stay the ground state's, so a difference between functionals is the electrons' alone. Against about 20 crystals' measurements, the mean permittivity in PBEsol was typically 10% high, in r²SCAN 4% high and in HSE06 2% off, more at narrow gaps. Our DFT code, or in a repeat VASP, gives the permittivity and the Born charges, and our own scripts impose the crystal's symmetry and the charges' sum rule, and take square roots for the indices."}, "values": {"electronic_permittivity_in_PBEsol": 7.74, "refractive_index_in_PBEsol": 2.782, "birefringence_in_PBEsol": 1.28}, "structure": {"origin_choice": 2, "cell": {"a": 3.592, "b": 11.261, "c": 4.811}, "sites": [["Na", "2a", 0.25, 0.25, 0.1385], ["V", "4e", 0.25, 0.5988, 0.3914], ["O", "2b", 0.25, 0.75, 0.519], ["O", "4e", 0.25, 0.0722, 0.4864], ["O", "4e", 0.25, 0.6161, 0.0593]], "relaxed_in": "r²SCAN+U (U = 1 eV on V)", "starting_structure": "a measured one from the Crystallography Open Database"}, "notes_on_the_results": {"notes": ["Our DFT code calculated the response to a field by perturbation theory in PBEsol, on the structure from r²SCAN+U, in its magnetic order and averaged over that order's domains.", "Electronic permittivity ε∞, with the ions held: 9.50 along a, 10.11 along b and 3.61 along c, with a mean of 7.74. Well below the gap and above the vibrations, the mean gives a refractive index of 2.782, and the birefringence is 1.280.", "Born charges in e, as means over directions: Na +1.10 (principal values +0.81, +1.09 and +1.41), V +3.41 (principal values +2.44, +3.58 and +4.21), O1 −0.62 (principal values −1.04, −0.84 and +0.01), O2 −2.49 (principal values −3.71, −3.22 and −0.53), O3 −1.16 (principal values −2.34, −0.63 and −0.52)."]}, "run_times": {"this_calculation": ["Our DFT code, PBEsol single point (32 atoms, 60 k-points, spin-polarised): 14 s on 16 vCPUs (AMD EPYC).", "Our DFT code, PBEsol DFPT permittivity and Born charges with their ground state (32 atoms, 60 k-points, 576-point k-mesh for the field's response in a reduced basis, spin-polarised): 6.4 min on 32 vCPUs (AMD EPYC).", "Together these used 3.5 vCPU-hours."]}}